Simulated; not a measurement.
{"formula": "Ag3Zn7Al", "space_group": "P3m1", "property": "electric field gradients and quadrupole couplings", "method": {"name": "r²SCAN", "program": "dft", "known_error": "In our tests on 74 crystals, 83 quadrupole couplings of various elements lay typically 10% from the measured ones, and within 25% four times in five, though small ones can be far off."}, "notes": ["The gradients are for atoms at rest. Vzz is the tensor's principal value of largest size. A coupling is the size of eQVzz/h, for the isotope's tabulated quadrupole moment Q (Stone, IAEA, INDC(NDS)-0833, 2021). A site's number counts its element's sites in the structure's order."], "caution": "Some of these results are doubtful; see the notes after them.", "values": {"sites": {"Ag": {"Vzz_1e21_V_per_m2": 5.98, "asymmetry": 0.8}, "Zn1": {"Vzz_1e21_V_per_m2": -2.03, "asymmetry": 0.0, "isotope": "67Zn", "quadrupole_coupling_size_MHz": 5.99, "highest_NQR_line_MHz": 1.8}, "Zn2": {"Vzz_1e21_V_per_m2": 0.96, "asymmetry": 0.17, "isotope": "67Zn", "quadrupole_coupling_size_MHz": 2.84, "highest_NQR_line_MHz": 0.846}, "Zn3": {"Vzz_1e21_V_per_m2": 1.16, "asymmetry": 0.63, "isotope": "67Zn", "quadrupole_coupling_size_MHz": 3.44, "highest_NQR_line_MHz": 0.967}, "Al": {"Vzz_1e21_V_per_m2": -1.05, "asymmetry": 0.0, "Vzz_axis": "along c", "isotope": "27Al", "quadrupole_coupling_size_MHz": 3.72, "highest_NQR_line_MHz": 1.12}}}, "structure": {"cell": {"a": 5.521, "c": 6.668}, "sites": [["Ag", "3d", 0.1666, 0.8334, 0], ["Zn", "1a", 0, 0, 0.3335], ["Zn", "3d", 0.5025, 0.4975, 0.333], ["Zn", "3d", 0.8315, 0.1685, 0.6638], ["Al", "1b", "1/3", "2/3", 0.6697]], "relaxed_in": "r²SCAN", "starting_structure": "a calculated one from the Alexandria database"}, "ground_state": {"method": "r²SCAN", "program": "dft", "energy_above_hull_meV_per_atom": 84, "magnetic_order": "none"}, "notes_on_the_results": {"notes": ["At Al, a coarser mesh of k-points changes the gradient by 8%.", "By Löwdin's projections, Al's p orbital along the axis of Vzz holds 1.18 electrons, and the two across it 1.13 each on average. These counts move charge from anions to cations, so they compare only between sites with like neighbours, and to about 0.03 electron. In our tests an imbalance of under 0.2 electron followed the gradient poorly.", "At Ag, Zn1, Zn2 and Zn3, a coarser mesh of k-points may change the gradient by up to a quarter, or by 0.04 × 10²¹ V/m² where it is small."]}, "run_times": {"this_property": ["r²SCAN single point with electric field gradients (11 atoms, 1,152 k-points): 14 s on 16 vCPUs (AMD EPYC).", "r²SCAN single point with electric field gradients (11 atoms, 486 k-points): 34 s on 4 vCPUs (AMD EPYC).", "r²SCAN single point (11 atoms, 486 k-points): 40 s on 4 vCPUs (AMD EPYC).", "Together these used 8.7 vCPU-minutes."]}}